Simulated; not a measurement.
{"formula": "Ag6(PF6)F6", "space_group": "R-3", "property": "phonon spectrum", "method": {"name": "harmonic phonons by finite displacements in r²SCAN", "program": "The DFT code for the forces and phonopy 4.13 for the interpolation, with our own scripts for the force constants and sums", "known_error": "In our tests on crystals that r²SCAN makes magnetic metals, the highest optical frequency at Γ, without any longitudinal shift, was typically 4% from the measured one and at worst 19% (12 crystals), but it gave a stable ferromagnet (hcp Co) a large imaginary mode in two programs."}, "notes": ["The force constants are from frozen waves at 4 distinct wavevectors, on a superlattice that is at least 13 Å across. The softest waves were calculated again with more k-points.", "The electrons are smeared by 0.15 eV, which weakens any anomaly that comes from the Fermi surface.", "The sums over the modes are given whether or not the crystal survives to each temperature, and leave out anharmonicity, thermal expansion, the electrons' part and the spins' part.", "The k-points can move a metal's low modes far: in our tests a denser mesh raised one by half in one metal, and made a large imaginary one real in another.", "The spectrum is that of this magnetic state, and weak moments that the real metal lacks could hide an instability.", "An instability that the Fermi surface causes between the calculated wavevectors could be missed, as could a weak one to a uniform strain.", "The Debye temperature is that of a Debye spectrum with the same mean frequency, and can lie far from the usual one, which rests on the sound waves.", "Wavevectors q are in the reciprocal axes of the conventional cell. After ≡ comes the shortest equivalent one.", "The remaining notes are on the crystal's structure and ground state.", "Without a U, r²SCAN can turn an insulating oxide or halide with moments into a metal.", "r²SCAN can give a metal moments that are too large, or that the real one lacks, and can choose the wrong order."], "caution": "Some of these results are doubtful; see the notes after them.", "structure": {"cell": {"a": 10.162, "c": 9.774}, "sites": [["Ag", "18f", 0.0343, 0.2412, 0.6434], ["P", "3a", 0, 0, 0], ["F", "18f", 0.0174, 0.2319, 0.3926], ["F", "18f", 0.0571, 0.1492, 0.9045]], "relaxed_in": "r²SCAN", "starting_structure": "a calculated one from the Open Quantum Materials Database"}, "values": {"has_imaginary_modes": false, "highest_frequency_cm-1": 796, "optical_frequencies_at_gamma_cm-1": [40, 40, 40, 44, 44, 47, 47, 52, 52, 57, 57, 64, 64, 66, 76, 86, 104, 104, 106, 131, 131, 142, 142, 143, 156, 156, 163, 198, 198, 215, 215, 233, 238, 271, 301, 303, 303, 317, 317, 348, 348, 389, 456, 456, 459, 537, 537, 539, 540, 540, 715, 788, 788, 790], "frequencies_at_zone_boundary_cm-1": {"q = (1/2, 0, 1/2)": [16, 21, 28, 32, 34, 41, 42, 47, 48, 52, 52, 55, 56, 57, 64, 65, 70, 71, 80, 96, 104, 106, 129, 129, 145, 146, 149, 154, 156, 160, 196, 204, 213, 218, 222, 244, 272, 301, 301, 303, 304, 317, 357, 369, 376, 456, 456, 459, 534, 537, 539, 540, 541, 715, 788, 789, 792], "q = (0, 0, 3/2) ≡ (0, 1, 1/2)": [20, 20, 33, 36, 36, 37, 41, 42, 42, 50, 50, 53, 53, 54, 57, 71, 71, 81, 86, 86, 87, 123, 131, 131, 143, 146, 146, 156, 156, 165, 180, 180, 215, 215, 219, 256, 267, 301, 303, 303, 326, 326, 351, 351, 388, 456, 456, 459, 533, 533, 540, 541, 541, 715, 792, 792, 796], "q = (0, 1/2, 1)": [20, 23, 23, 24, 34, 36, 40, 41, 43, 51, 57, 59, 61, 62, 65, 68, 68, 72, 81, 86, 105, 114, 123, 134, 145, 146, 147, 152, 156, 158, 192, 204, 204, 216, 225, 246, 273, 301, 303, 304, 311, 315, 357, 371, 375, 456, 456, 459, 533, 535, 540, 541, 541, 715, 788, 791, 794]}, "dispersion_cm-1": {"(ζ, 0, 0)": {"ζ = 0": [0, 0, 0, 40, 40, 40, 44, 44, 47, 47, 52, 52, 57, 57, 64, 64, 66, 76, 86, 104, 104, 106, 131, 131, 142, 142, 143, 156, 156, 163, 198, 198, 215, 215, 233, 238, 271, 301, 303, 303, 317, 317, 348, 348, 389, 456, 456, 459, 537, 537, 539, 540, 540, 715, 788, 788, 790], "ζ = 3/4*": [15, 16, 23, 30, 36, 38, 40, 43, 46, 50, 55, 55, 60, 62, 63, 65, 71, 77, 80, 90, 99, 115, 129, 131, 145, 146, 148, 150, 159, 160, 188, 197, 212, 216, 221, 253, 268, 301, 303, 303, 314, 322, 354, 358, 384, 456, 456, 459, 534, 535, 540, 541, 541, 715, 790, 790, 794], "ζ = 3/2": [20, 23, 23, 24, 34, 36, 40, 41, 43, 51, 57, 59, 61, 62, 65, 68, 68, 72, 81, 86, 105, 114, 123, 134, 145, 146, 147, 152, 156, 158, 192, 204, 204, 216, 225, 246, 273, 301, 303, 304, 311, 315, 357, 371, 375, 456, 456, 459, 533, 535, 540, 541, 541, 715, 788, 791, 794]}, "(ζ, ζ, 0)": {"ζ = 0": [0, 0, 0, 40, 40, 40, 44, 44, 47, 47, 52, 52, 57, 57, 64, 64, 66, 76, 86, 104, 104, 106, 131, 131, 142, 142, 143, 156, 156, 163, 198, 198, 215, 215, 233, 238, 271, 301, 303, 303, 317, 317, 348, 348, 389, 456, 456, 459, 537, 537, 539, 540, 540, 715, 788, 788, 790], "ζ = 1/3*": [12, 19, 25, 28, 36, 37, 39, 44, 47, 49, 56, 58, 60, 62, 65, 66, 70, 72, 83, 86, 101, 119, 121, 132, 144, 148, 148, 151, 156, 159, 198, 205, 206, 216, 224, 244, 274, 301, 303, 303, 308, 313, 365, 367, 373, 456, 456, 459, 534, 536, 540, 541, 541, 715, 788, 791, 793], "ζ = 1/2": [20, 23, 23, 24, 34, 36, 40, 41, 43, 51, 57, 59, 61, 62, 65, 68, 68, 72, 81, 86, 105, 114, 123, 134, 145, 146, 147, 152, 156, 158, 192, 204, 204, 216, 225, 246, 273, 301, 303, 304, 311, 315, 357, 371, 375, 456, 456, 459, 533, 535, 540, 541, 541, 715, 788, 791, 794]}, "(0, 0, ζ)": {"ζ = 0": [0, 0, 0, 40, 40, 40, 44, 44, 47, 47, 52, 52, 57, 57, 64, 64, 66, 76, 86, 104, 104, 106, 131, 131, 142, 142, 143, 156, 156, 163, 198, 198, 215, 215, 233, 238, 271, 301, 303, 303, 317, 317, 348, 348, 389, 456, 456, 459, 537, 537, 539, 540, 540, 715, 788, 788, 790], "ζ = 3/4*": [12, 12, 33, 35, 38, 38, 38, 45, 45, 50, 50, 53, 59, 59, 66, 66, 70, 77, 81, 96, 96, 115, 129, 129, 147, 147, 147, 155, 155, 160, 192, 192, 216, 216, 224, 249, 269, 301, 303, 303, 321, 321, 350, 350, 389, 456, 456, 459, 535, 535, 539, 541, 541, 715, 790, 790, 792], "ζ = 3/2": [20, 20, 33, 36, 36, 37, 41, 42, 42, 50, 50, 53, 53, 54, 57, 71, 71, 81, 86, 86, 87, 123, 131, 131, 143, 146, 146, 156, 156, 165, 180, 180, 215, 215, 219, 256, 267, 301, 303, 303, 326, 326, 351, 351, 388, 456, 456, 459, 533, 533, 540, 541, 541, 715, 792, 792, 796]}}, "density_of_states": {"bin_width_cm-1": 40, "percent_of_modes": [10, 22, 6, 13, 3, 6, 3, 8, 2, 3, 0, 5, 0, 9, 0, 0, 0, 2, 0, 5]}, "mean_frequency_cm-1": 241, "mean_frequency_by_element_cm-1": {"Ag": 88, "P": 596, "F": 288}, "debye_temperature_of_the_mean_frequency_K": 462, "widest_gap_cm-1": 174, "branch_groups": [{"branches": 24, "range_cm-1": [0, 134], "kinetic_energy_percent": {"Ag": 64, "F": 33}}, {"branches": 6, "range_cm-1": [142, 165], "kinetic_energy_percent": {"F": 83, "Ag": 17}}, {"branches": 6, "range_cm-1": [180, 258], "kinetic_energy_percent": {"F": 91}}, {"branches": 1, "range_cm-1": [266, 274], "kinetic_energy_percent": {"F": 88, "Ag": 12}}, {"branches": 5, "range_cm-1": [301, 326], "kinetic_energy_percent": {"F": 93}}, {"branches": 3, "range_cm-1": [348, 389], "kinetic_energy_percent": {"F": 84, "Ag": 16}}, {"branches": 3, "range_cm-1": [456, 459], "kinetic_energy_percent": {"F": 100}}, {"branches": 5, "range_cm-1": [533, 541], "kinetic_energy_percent": {"F": 89, "P": 11}}, {"branches": 1, "range_cm-1": [715, 715], "kinetic_energy_percent": {"F": 100}}, {"branches": 3, "range_cm-1": [788, 796], "kinetic_energy_percent": {"P": 61, "F": 39}}], "zero_point_energy_meV_per_atom": 44.8, "vibrational_free_energy_meV_per_atom": {"50 K": 43, "100 K": 37, "200 K": 15, "298 K": -17, "600 K": -153, "1000 K": -391}, "vibrational_entropy_J_per_K_mol_atoms": {"50 K": 7.6, "100 K": 15.4, "200 K": 26.8, "298 K": 34.8, "600 K": 50.7, "1000 K": 63.1}, "isochoric_heat_capacity_J_per_K_mol_atoms": {"50 K": 8.9, "100 K": 13.8, "200 K": 18.9, "298 K": 21.3, "600 K": 23.8, "1000 K": 24.5}, "isochoric_specific_heat_at_298_K_J_per_g_K": 0.447, "mean_on_site_force_constant_N_per_m": {"Ag": 85, "P": 800, "F": 136}, "rms_displacement_along_one_axis_at_298_K_Å": null, "rms_displacement_along_one_axis_at_0_K_Å": null, "rms_displacement_by_axis_at_298_K_Å": null}, "ground_state": {"method": "r²SCAN", "program": "dft", "energy_above_hull_meV_per_atom": 36, "magnetic_order": "ferromagnetic", "kind_of_order_is_decided_in_this_method": false}, "notes_on_the_results": {"notes": ["The zone's boundary is listed only where a wave doubles the cell. The softest mode there has 69% of its kinetic energy on Ag and 27% on F, and moves the atoms mostly perpendicular to c.", "Every element moves unusually far, at least in one direction, so the interpolation may have made a sound branch too soft. So the displacements are unsettled and may be far off, and the sums at 50 to 200 K are less sure than the rest.", "It's calculated as a metal, without LO–TO splitting, so if the real crystal has a gap, the top of each band of modes may be too low.", "The forces are those of its calculated ferromagnetic order at 0 K.", "The dispersion's lines are in the reciprocal axes of the conventional cell, and run from Γ up to the wave that doubles the primitive cell. A point with * is interpolated, which is least sure for the lowest branches, and can make a real mode imaginary. Here the interpolation may well make the lowest modes too soft.", "The remaining notes are on the crystal's structure and ground state.", "The magnetic order is undecided, since a rougher run with opposed spins, which are slight within the atomic spheres, ended near or below parallel spins and wasn't followed up.", "The ground state's Fermi level lies about 0.2 eV below a gap of about 1.5 eV, with 1 hole between them for every 19 atoms."]}, "run_times": {"this_property": ["r²SCAN single point, 153 runs (spin-polarised): from 20 s (19 atoms, 160 k-points) to 9.0 min (38 atoms, 216 k-points) on 16 vCPUs (AMD EPYC), summing to 8.4 h.", "phonopy, phonon spectrum and thermal properties from given force constants (19 atoms): 2 s on 4 vCPUs (AMD EPYC).", "phonopy, phonon density of states from given force constants (19 atoms): 2 s on 4 vCPUs (AMD EPYC).", "phonopy, phonon dispersion from given force constants (19 atoms): 1 s on 4 vCPUs (AMD EPYC).", "Together these used 135 vCPU-hours."]}}